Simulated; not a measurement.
{"formula": "AgCd2GaS4", "space_group": "Pmn2_1", "property": "core-level binding energy in X-ray photoemission", "of": {"line": "S 2p3/2"}, "method": {"name": "HSE06 without the valence electrons' spin–orbit coupling, with a core electron taken out of one atom in a supercell of 32 atoms, and the valence electrons relaxed (ΔSCF)", "program": "dft", "known_error": "In our tests without moments, this calculation in HSE06 missed 25 measured lines of B to Ti by 0.45 eV on average, mostly on the low side."}, "notes": ["The hole leaves the supercell charged. The DFT code adds 0.40 eV for its periodic images, with the electrons' permittivity of 5.6 to 5.8 that it gives in r²SCAN.", "Counted from the valence band's top, an energy tells as much of that top as of the atom's charge, and a spectrum that is counted from the Fermi level would lie higher.", "The sites of S are numbered as the structure lists them, and a value without a site is the mean over its atoms.", "The energies are the calculation's own, with no measured line to set their scale. In the supercell, the DFT code's search for a lower state of the electrons was off. Satellites, vibrations and surfaces are left out.", "The remaining notes are on the crystal's structure and ground state.", "r²SCAN puts Cu's and Ag's filled d levels too high, so such a compound's gap is typically 0.6 to 1.1 eV too narrow, and can close."], "values": {"binding_energy_from_the_valence_band_top_eV": 160.34, "binding_energy_from_the_valence_band_top_by_site_eV": {"S1": 160.35, "S2": 160.3, "S3": 160.35}, "counted_from": "the valence band's top"}, "structure": {"cell": {"a": 8.178, "b": 6.926, "c": 6.631}, "sites": [["Ag", "2a", 0, 0.1596, 0], ["Cd", "4b", 0.2472, 0.3239, 0.496], ["Ga", "2a", 0, 0.8228, 0.4998], ["S", "2a", 0, 0.1338, 0.6146], ["S", "2a", 0, 0.8201, 0.1557], ["S", "4b", 0.2324, 0.6749, 0.6125]], "relaxed_in": "r²SCAN", "starting_structure": "a measured one from the Crystallography Open Database"}, "ground_state": {"method": "r²SCAN", "program": "dft", "energy_above_hull_meV_per_atom": 0, "magnetic_order": "none"}, "notes_on_the_results": {"notes": ["The same calculation in plain r²SCAN gives a mean of 162.83 eV. Part of that difference is the core's own, and alike in all of the element's crystals."]}, "run_times": {"this_property": ["HSE06 single point (16 atoms, 32 k-points): 60 s on 16 vCPUs (Intel Xeon).", "r²SCAN DFPT permittivity and Born charges with their ground state (16 atoms, 54 k-points, 54-point k-mesh for the density and further k-points of its own for the field's response): 80 s on 16 vCPUs (AMD EPYC).", "pydefect, image-charge correction: 2 s on 4 vCPUs (AMD EPYC).", "HSE06 ΔSCF core-level binding energy from a ground state and a spin-polarised core-hole run, 3 runs (32 atoms, 16 k-points): 14 to 28 min each on 32 vCPUs (AMD EPYC), summing to 58 min.", "r²SCAN single point (16 atoms, 32 k-points): 17 s on 4 vCPUs (AMD EPYC).", "r²SCAN ΔSCF core-level binding energy from a ground state and a spin-polarised core-hole run, 3 runs (32 atoms, 16 k-points): 61 s to 2.3 min each on 16 vCPUs, summing to 5.1 min.", "Together these used 33 vCPU-hours."]}}